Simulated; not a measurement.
{"formula": "CuAs2O4", "space_group": "P4_2/mbc", "property": "the electronic and static permittivities, Born charges and optical vibrations at Γ", "method": {"name": "the dielectric response, starting from the crystal as relaxed in B3LYP", "program": "our DFT code", "as_run": ["Our DFT code calculated the response to a field and the vibrations at Γ by perturbation theory in B3LYP, for the relaxed crystal, in its magnetic order. The force constants come from a coarser k-mesh than usual, on which soft polar vibrations come out too soft."], "in_general": "Perturbation theory gives the electronic permittivity and, except in most magnets, the Born charges. Where it can't take the ground state's functional, another stands in. Harmonic vibrations give the ions' part. Against measurements, r²SCAN's electronic permittivity was typically 5% off (HSE06's 2%), at worst 31% high or 66% low, and the top frequency 3%. Across 120 crystals, r²SCAN's static permittivity was typically 4% off below 20, and 21% above. Our DFT code gives the electrons' response and force constants. A repeat uses VASP. Our own scripts take slopes where runs give only forces or Berry phases, impose symmetry and sum rules, find the modes, and apply Gonze and Lee's formulas."}, "notes": ["Our DFT code calculated the response to a field and the vibrations at Γ by perturbation theory in B3LYP, for the relaxed crystal, in its magnetic order. The force constants come from a coarser k-mesh than usual, on which soft polar vibrations come out too soft."], "caution": "Some of these results are doubtful; see the notes after them.", "values": {"electronic_permittivity": null, "static_permittivity": null, "refractive_index": null, "birefringence": null, "lowest_optical_vibration_at_Γ_in_cm⁻¹": null, "highest_vibration_at_Γ_without_the_longitudinal_shift_in_cm⁻¹": null, "highest_vibration_at_Γ_with_the_longitudinal_shift_in_cm⁻¹": null}, "structure": {"cell": {"a": 9.199, "c": 5.631}, "sites": [["Cu", "4d", 0, 0.5, 0.25], ["As", "8h", 0.1534, 0.2157, 0], ["O", "8g", 0.2201, 0.7201, 0.25], ["O", "8h", 0.1074, 0.4032, 0]], "relaxed_in": "B3LYP", "starting_structure": "a measured one from the Crystallography Open Database"}, "notes_on_the_results": {"notes": ["This tool's values are printed only as calculated, and are too unsure to count as results. It has a soft vibration that may be polar, which may need a finer k-mesh than is used for a cell of this size.", "Electronic permittivity ε∞, with the ions held: 2.96 in the plane of a and b and 3.88 along c, with a mean of 3.27. Well below the gap and above the vibrations, the mean gives a refractive index of 1.808, and the birefringence is 0.247, with the higher index for a field along c.", "Born charges in e, as means over directions: Cu +1.94 (principal values +1.42, +2.09 and +2.32), As +2.69 (principal values +1.59, +2.69 and +3.78), O1 −2.00 (principal values −4.03, −1.40 and −0.56), O2 −1.66 (principal values −2.71, −1.48 and −0.79).", "Static permittivity, with the ions free and the cell held: 5.58 in the plane of a and b and 8.90 along c, with a mean of 6.69. Of the 3.42 that the ions add to the mean, 1.46 comes from the vibration at 470 cm⁻¹ (kinetic energy 85% O and 15% As), 0.70 from that at 39 cm⁻¹ (53% Cu, 28% As and 19% O) and 0.29 from that at 714 cm⁻¹ (88% O). The polar vibrations' mean frequency, weighted by what each adds and taken over inverse squares, is 84 cm⁻¹.", "Optical vibrations at Γ, without the longitudinal shift, run from 21 to 805 cm⁻¹, and number 81. The lowest one's kinetic energy is 73% As and 27% O, and the highest one's 90% O. With the field that a long polar wave brings, the polar vibrations reach 785 cm⁻¹ at most, so the highest frequency is still the 805 of one that isn't polar."], "on_the_method": {"caveats": ["This tool's values are printed only as calculated, and are too unsure to count as results. It has a soft vibration that may be polar, which may need a finer k-mesh than is used for a cell of this size."]}}, "run_times": {"this_calculation": ["Our DFT code, B3LYP DFPT Γ-point phonons with their ground state (28 atoms, 8 k-points, spin-polarised): 26 min on 32 vCPUs (AMD EPYC).", "Our DFT code, B3LYP single point (28 atoms, 8 k-points, spin-polarised): 50 s on 16 vCPUs (Intel Xeon).", "Our DFT code, B3LYP DFPT permittivity and Born charges with their ground state (28 atoms, 8 k-points, spin-polarised): 14 min on 32 vCPUs (AMD EPYC).", "Together these used 22 vCPU-hours."]}}